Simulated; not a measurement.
{"formula": "InS", "space_group": "R3m", "property": "lattice thermal conductivity", "of": {"temperature_K": 600}, "method": {"name": "the phonons' Boltzmann equation with three-phonon, four-phonon and isotope scattering, and wave-like tunnelling between branches, on forces from r²SCAN+rVV10", "program": "The DFT code, phono3py 4.13 and FourPhonon 1.3, with our own scripts for the force constants", "known_error": "In our tests near 300 K, some in PBEsol, crystals that were too anharmonic for this method or had imaginary modes came out at 0.3 to 4 times the measured value."}, "notes": ["An element's sites are numbered in the order in which the structure lists them.", "Wavevectors q are in the reciprocal axes of the conventional cell."], "caution": "Some of these results are doubtful; see the notes after them.", "structure": {"cell": {"a": 3.803, "c": 22.282}, "sites": [["In", "3a", 0, 0, 0], ["In", "3a", 0, 0, 0.172], ["S", "3a", 0, 0, 0.3967], ["S", "3a", 0, 0, 0.598]], "relaxed_in": "r²SCAN+rVV10", "starting_structure": "a calculated one from the Alexandria database"}, "values": {"conductivity_W_per_m_K": null}, "ground_state": {"method": "r²SCAN+rVV10", "program": "dft", "energy_above_hull_meV_per_atom": 87, "magnetic_order": "none"}, "notes_on_the_results": {"notes": ["The conductivity isn't settled, since in displacements as large as thermal motion's at 600 K the cubic forces are 32.4% of the harmonic ones, and we trust force constants of the lattice at rest only up to 30%. The fitted force constants give no imaginary phonon.", "Its phonons' widths are on average 39.5% of their frequencies, counting none as over 100%, where we trust this perturbation theory only up to 8%. Without four-phonon scattering, whose calculated rates are unsure once they are so high, the mean width would be 24.5%. The solution itself came to 0.43 W/(m K), as a mean over directions. That and the figures below may be far off, and count as no values. In our tests, crystals that were too anharmonic mostly came out at 0.4 to 0.9 times their measured conductivities, but CuI at 4 times. The force constants were fitted to the forces in 150 randomly displaced supercells, with Born charges found by perturbation theory with r²SCAN.", "By direction, the solution came to 0.43 W/(m K) in the plane of a and b, and 0.42 along c.", "The heat capacity is 1.76 MJ/(m³ K). In displacements as large as classical thermal motion's, the cubic forces are 32% of the harmonic ones. The strongest bonds set that figure, which says little of a loosely held atom. Over all the modes, most of which carry little heat, the phonons' widths are on average 39.5% of their frequencies, and would be 24.5% without four-phonon scattering. Four-phonon collisions make 43% of the scattering of those that carry the heat.", "Half of the heat is carried by phonons below 95 cm⁻¹, and nine tenths below 217, in a spectrum that reaches 278. Half is carried by free paths of over 0.44 nm, in modes that hold 5.6% of the heat capacity. Half is carried by phonons that are faster than 1.7 km/s, and half by those that live longer than 0.26 ps. These medians follow whichever modes still carry the heat, so more scattering can raise them.", "By frequency, in steps of 25 cm⁻¹ from zero, the shares of the heat are 23, 10, 7, 14, 15, 5, 5, 6, 7 and 4%, with 4% above 250. By branch, counted from the lowest at each wavevector, the first 6 carry 7, 17, 11, 5, 15 and 18%, and the other 6 together 26%.", "These are the 8 modes with the largest shares of the heat on this mesh of 3,969 wavevectors, each with its number of equivalent wavevectors, its frequency, speed and lifetime, and their joint share: branch 2 at q = (1/21, 0, 0), ×6, 11 cm⁻¹, 2.1 km/s, 16 ps, 6.1%; branch 3 at q = (1/21, 0, 0), ×6, 19 cm⁻¹, 3.7 km/s, 3.0 ps, 3.5%; branch 1 at q = (1/21, 0, 0), ×6, 8 cm⁻¹, 1.6 km/s, 6.9 ps, 1.5%; branch 2 at q = (1/21, 0, 1/3), ×6, 16 cm⁻¹, 2.1 km/s, 4.3 ps, 1.5%; branch 2 at q = (0, 1/21, 1/3), ×6, 15 cm⁻¹, 2.1 km/s, 4.2 ps, 1.4%; branch 2 at q = (0, 0, 1/3), ×2, 9 cm⁻¹, 1.8 km/s, 9.3 ps, 0.9%; branch 1 at q = (0, 0, 1/3), ×2, 9 cm⁻¹, 1.8 km/s, 9.3 ps, 0.9%; branch 2 at q = (1/21, 1/21, 0), ×6, 18 cm⁻¹, 2.0 km/s, 3.6 ps, 0.9%. The modes nearest Γ also stand for the longer waves that the mesh misses, so their shares, and those of the lowest frequencies, depend on the mesh. The four-phonon rates are sampled at random, so the lifetime and share of a mode that is scattered mostly that way can be far off.", "It would be 38% higher without four-phonon scattering, the same with one isotope of each element, and the same by relaxation times. Tunnelling between modes gives 68% of it, or 0.29 W/(m K), which is left out of the shares of the heat above. Our own correction for the longest sound waves, which phono3py's mesh samples poorly, gives 2% of the conductivity. In grains of 100 nm, whose walls scatter every phonon, it is 0.42 W/(m K), or 98% as much. That includes 0.29 W/(m K) of tunnelling, which was calculated again with the walls' scattering added to the modes' widths. Of the heat in those grains, tunnelling aside, half is carried below 96 cm⁻¹ and nine tenths below 218, and the lowest three branches carry 33%. Tunnelling isn't calculated again for the mean values without four-phonon scattering and with one isotope of each element, but is held at 0.29 W/(m K).", "By the fitted force constants, the lowest optical mode at Γ is 46 cm⁻¹, moving the atoms mostly perpendicular to c, with 88% of its kinetic energy on In (61% on In2 and 28% on In1) and 12% on S; and the lowest mode of the waves that double the cell, at q = (0, 1/2, 1), is 23 cm⁻¹, moving the atoms mostly along c, with 99% of its kinetic energy on In (93% on In2). Under 40 cm⁻¹ the fit can be off by tens of cm⁻¹, and can hide a weak instability. A mode can be low because its atoms are heavy, so these shares needn't show which atom is held most loosely.", "At 600 K its phonons are strongly damped. Heat then also shifts their frequencies, which is left out, and can change the value by a third or more.", "A separate calculation of its harmonic spectrum, by frozen waves, found no imaginary mode at its own wavevectors.", "The remaining notes are on the crystal's structure and ground state.", "The crystal lies 87 meV per atom above another structure of this formula, a measured one (COD 1540925) in space group Pnnm.", "At its size, the gap in r²SCAN+rVV10 is typically 20 to 40% too narrow, by our tests, and can be under half the real one."]}, "run_times": {"this_property": ["Drawing of randomly displaced supercells: 1 s on 4 vCPUs (AMD EPYC).", "r²SCAN+rVV10 single point, 66 runs: from 4 s (28 atoms, 12 k-points) to 24 s (32 atoms, 24 k-points) on 16 vCPUs, summing to 9.4 min.", "r²SCAN+rVV10 single point, 88 runs: from 10 s (16 atoms, 18 k-points) to 32 s (28 atoms, 10 k-points) on 4 vCPUs (Intel Xeon), summing to 28 min.", "r²SCAN DFPT permittivity and Born charges with their ground state (4 atoms, 256 k-points, 864-point k-mesh for the density and further k-points of its own for the field's response): 74 s on 4 vCPUs (Intel Xeon).", "phono3py and FourPhonon, phonon Boltzmann transport with three-phonon scattering and randomly sampled four-phonon processes, after a fit of force constants to given forces (4 atoms, 3,969 three-phonon q-points): 4.6 min on 16 vCPUs (AMD EPYC).", "Together these used 5.7 vCPU-hours."]}}